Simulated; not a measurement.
{"formula": "BiAsTeSe2", "space_group": "R3m", "property": "Pockels effect", "method": {"name": "r²SCAN perturbation theory for χ⁽²⁾, the Raman tensors and the Born charges, and r²SCAN+rVV10 finite displacements for the vibrations at Γ, in a clamped cell at 0 K and at low optical frequency", "program": "The DFT code, with our own scripts for combining those by Veithen, Gonze and Ghosez's formula", "known_error": "The error of these figures isn't known, since our tests against measurement counted no such run."}, "notes": ["If spin–orbit coupling, which this response leaves out, makes the real gap narrower than r²SCAN's is without it, the electrons' response is probably larger, and if it closes or inverts the gap these values don't hold.", "Where a cation has a lone pair, as Pb, Bi and Sn can, r²SCAN can greatly overstate the polar distortion, as it did in PbTiO₃ and Sn₂P₂S₆.", "The remaining notes are on the crystal's structure and ground state.", "The ground state's two gaps alone don't show whether spin–orbit coupling has inverted the bands.", "Without spin–orbit coupling, the gap in r²SCAN+rVV10 of a compound of Pb, Bi or Po can be far wider than the real one, as it is in PbTe and Bi₂Te₃.", "With spin–orbit coupling a gap in r²SCAN+rVV10 is usually too narrow, unless the bands are inverted, so it needn't be nearer the real one than the gap without."], "caution": "Some of these results are doubtful; see the notes after them.", "values": {"largest_r_pm_per_V": null, "largest_n3r_pm_per_V": null, "largest_n3r_over_the_permittivity_along_the_field_pm_per_V": null}, "structure": {"cell": {"a": 4.049, "c": 29.335}, "sites": [["Bi", "3a", 0, 0, 0], ["As", "3a", 0, 0, 0.21], ["Te", "3a", 0, 0, 0.8235], ["Se", "3a", 0, 0, 0.3888], ["Se", "3a", 0, 0, 0.601]], "relaxed_in": "r²SCAN+rVV10", "starting_structure": "a calculated one, made by putting other elements into a structure from the Materials Project or the Crystallography Open Database and relaxing it with the learned potential PET-OMat"}, "ground_state": {"method": "r²SCAN+rVV10", "program": "dft", "energy_above_hull_meV_per_atom": 10, "magnetic_order": "none"}, "notes_on_the_results": {"notes": ["This run failed a check, so its figures are only in these notes, as calculated, and aren't given as values. In r²SCAN+rVV10 the least direct gap is only 0.47 eV, under our limit of 0.7 eV, below which a response of third order depends strongly on the gap, and may not be converged.", "The electrons' response keeps r²SCAN's own gap, which is about 0.5 eV on its k-mesh, though a mesh can miss the band edges. The cell is clamped, as above its acoustic resonances, so the part that a piezoelectric strain adds is left out.", "r in pm/V, with its electrons' and its ions' parts in brackets, and x along a and z along c: r₂₂ = −18.6 (−2.61, −16.0), r₅₁ = −16.5 (−1.74, −14.7), r₃₃ = +13.6 (+5.91, +7.71), r₁₃ = +0.90 (−1.02, +1.92), and symmetry gives the rest.", "The largest coefficient for any polarisation of the light and direction of the field is 28.5 pm/V, for light polarised at θ = 58° from z and φ = −30° from x, and a field at θ = 81° from z and φ = 150° from x. The clamped permittivity along that field is 163.", "Of that coefficient, taken as positive, the electrons give +3.54 pm/V and the ions +25.0. The ions' largest parts come from the vibrations at 70 cm⁻¹ (+16.5 pm/V, with its kinetic energy 45% on Se, 28% on Bi and 19% on As) and 43 cm⁻¹ (+6.50 pm/V, with 37% on As, 27% on Bi, 25% on Te and 11% on Se).", "The electrons' refractive index n at low frequency is 5.195 for light polarised across c and 3.973 along it. A field E changes the refractive index n by −n³rE/2.", "The product n³r reaches 3380 pm/V, for light polarised at θ = 72° from z and φ = −30° from x, and a field at θ = 85° from z and φ = 150° from x. There n is 5.021 and r is 26.7 pm/V, of which the electrons give +3.35 pm/V and the ions +23.3. The ions' largest parts come from the vibrations at 70 cm⁻¹ (+15.3 pm/V, with its kinetic energy 45% on Se, 28% on Bi and 19% on As) and 43 cm⁻¹ (+6.51 pm/V, with 37% on As, 27% on Bi, 25% on Te and 11% on Se).", "The ratio of n³r to the clamped permittivity along the field reaches 40.7 pm/V, for light polarised at θ = 49° from z and φ = −30° from x, and a field at θ = 12° from z and φ = 150° from x. There n is 4.555, the clamped permittivity is 27.2, and r is 11.7 pm/V, of which the electrons give +2.54 pm/V and the ions +9.15. The ions' largest parts come from the vibrations at 70 cm⁻¹ (+3.32 pm/V, with its kinetic energy 45% on Se, 28% on Bi and 19% on As) and 77 cm⁻¹ (+1.90 pm/V, with 43% on Te, 25% on Bi, 17% on As and 14% on Se)."]}, "run_times": {"this_property": ["r²SCAN DFPT Raman tensors and χ⁽²⁾ with their ground state (5 atoms, 6×6×6 k-mesh, 13×13×13 k-mesh for the density and further k-points of its own for the field's response): 15 min on 16 vCPUs (Intel Xeon).", "r²SCAN+rVV10 finite-difference Γ-point phonons with their ground state (5 atoms, 338 k-points): 66 s on 16 vCPUs (AMD EPYC).", "r²SCAN DFPT permittivity and Born charges with their ground state (5 atoms, 338 k-points, further k-points of its own for the field's response): 35 s on 16 vCPUs (AMD EPYC).", "Together these used 4.3 vCPU-hours."]}}